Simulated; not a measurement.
{"formula": "Ba3LaAl2O8", "space_group": "P2/c", "property": "effective masses", "method": {"name": "r²SCAN without spin–orbit coupling or phonons, as the bare bands' conductivity masses, averaged over each edge's carriers at 300 K", "program": "The DFT code and BoltzTraP2 26.3.1"}, "notes": ["A carrier's mass is the harmonic mean over directions.", "The distance to the next band is the least at one k-point, among the states within 0.1 eV of the edge.", "The moments are held in their order, which a real crystal may have lost at 300 K. Another order, even of nearly the same energy, can halve or double a heavy mass.", "Values are capped at 50 mₑ. A heavier mass is only rough, and the interpolation's noise can make it far too light.", "The remaining notes are on the crystal's structure and ground state.", "Where the moments lie on non-metals, the gap in r²SCAN can be far narrower than a hybrid functional's.", "r²SCAN can choose the wrong magnetic order, or give one to a crystal that really has none."], "caution": "Some of these results are doubtful; see the notes after them.", "values": {"electron_mass_mₑ": 8.6, "electron_masses_by_direction_mₑ": {"along c": 2.9, "normal to the bc plane": "over 50", "along b": "over 50"}, "electron_density_of_states_mass_mₑ": 9.7, "effective_density_of_conduction_states_at_300_K_per_cm3": 7.5e+20, "distance_to_the_next_conduction_band_of_its_spin_eV": 0.04, "hole_mass_mₑ": 9.7, "hole_masses_by_direction_mₑ": {"at 7° from [10−1]": 6.2, "at 25° from [101]": 10, "along b": 22}, "hole_density_of_states_mass_mₑ": 11, "effective_density_of_valence_states_at_300_K_per_cm3": 8.6e+20, "distance_to_the_next_valence_band_of_its_spin_eV": 0.0}, "structure": {"cell": {"a": 7.529, "b": 5.969, "c": 10.463, "beta": 94.73}, "sites": [["Ba", "2e", 0, 0.2185, 0.25], ["Ba", "4g", 0.3236, 0.2483, 0.5797], ["La", "2f", 0.5, 0.2524, 0.25], ["Al", "4g", 0.2222, 0.2515, 0.9131], ["O", "4g", 0.0057, 0.2067, 0.6369], ["O", "4g", 0.2583, 0.2564, 0.0817], ["O", "4g", 0.3119, 0.4995, 0.3556], ["O", "4g", 0.3447, 0.0251, 0.8565]], "relaxed_in": "r²SCAN", "starting_structure": "a calculated one from the Alexandria database"}, "ground_state": {"method": "r²SCAN", "program": "dft", "energy_above_hull_meV_per_atom": 87, "magnetic_order": "antiferromagnetic", "kind_of_order_is_decided_in_this_method": false}, "notes_on_the_results": {"notes": ["Electrons: 2.91 mₑ along c, 280 normal to the bc plane and 430 along b, with a harmonic mean of 8.58. Their density-of-states mass, with all bands and valleys, is 9.67 mₑ. At the edge's own wavevector, the next band of its spin lies 0.27 eV higher. Among the states within 0.1 eV of the edge, that vertical distance falls to about 0.04 eV.", "The gap of these bands, 1.42 eV, is well under HSE06's, 2.48, so their edges may be other states than the real ones, or have other shapes.", "The magnetic cell is twice as large as the crystal's primitive cell. That folds the bands, so the next band can be the same one, brought from another wavevector.", "The remaining notes are on the crystal's structure and ground state.", "The crystal's relaxation began in space group P-3m1 with 14 atoms in the primitive cell, and didn't keep that symmetry.", "The magnetic order is undecided, since the lowest states are too close to rank with confidence.", "The gap depends on the order: in r²SCAN and on the same k-points, another state, with a net moment of 1.0 μB per formula unit, has a gap that is 0.11 eV narrower."], "on_the_method": {"known_error": "We have no test on magnets or on bands as narrow as its electrons' and holes', whose masses depend strongly on the functional, and whose real carriers often hop as small polarons."}}, "run_times": {"this_property": ["r²SCAN single point with band energies, 9 runs (56 atoms, 72 k-points, spin-polarised): from 52 s (bands at 1 k-point) to 5.4 min (bands at 160 k-points) on 16 vCPUs (AMD EPYC), summing to 35 min.", "BoltzTraP2, band interpolation and Boltzmann transport (56 atoms, 42 bands, 378 irreducible k-points): 8 s on 4 vCPUs (AMD EPYC).", "Together these used 9.2 vCPU-hours."]}}